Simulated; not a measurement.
{"formula": "Rb3NaV2Cl9", "space_group": "C2/m", "property": "magnetic ground state among collinear orders", "method": {"name": "r²SCAN+U+rVV10 (U = 1 eV on V)", "program": "dft", "known_error": "On oxides and halides with a U in our tests, it told rightly whether a magnet has a net moment or is an antiferromagnet in 158 of 184, missed measured ordered moments by 0.3 μB on average, and gave an order to 10 of 11 that really have none. Its competing phases and elements may have used any of our builds. Put on one zero, their energies agreed within 0.13 meV per atom in nine of ten, but about one magnetic run in fifty ended in another state."}, "notes": ["The moments are spins alone, and a site's is that within a sphere whose radius is about 0.4 of its atom's shortest bond.", "In our tests on five chlorides and bromides, the gap in r²SCAN with a U was up to 1.5 eV too narrow.", "With a U, an order of the d orbitals can distort a crystal far more than it really does."], "caution": "Some of these results are doubtful; see the notes after them.", "values": {"magnetic_order": "antiferromagnetic", "kind_of_order_is_decided_in_this_method": true, "net_moment_μB_per_formula_unit": 0.0, "site_moments_μB": {"V": [2.1, -2.1]}, "list_of_orders": [{"order": "spins opposed in 1/3 of the V–V pairs at 4.99 Å and 2/3 at 7.15 Å", "energy_meV_per_magnetic_atom": -4.7}, {"order": "the ground state's order (spins opposed in 2/3 of the V–V pairs at 4.99 Å and 1/3 at 7.15 Å)", "energy_meV_per_magnetic_atom": -3.7}, {"order": "spins opposed in 2/3 of the V–V pairs at 4.99 Å and 2/3 at 7.15 Å", "energy_meV_per_magnetic_atom": -2.7}, {"order": "spins opposed in 1/3 of the V–V pairs at 4.99 Å and 1/3 at 7.15 Å", "energy_meV_per_magnetic_atom": -2.2}, {"order": "parallel spins", "energy_meV_per_magnetic_atom": 0}, {"order": "spins opposed in all of the V–V pairs at 4.99 Å and none at 7.15 Å", "energy_meV_per_magnetic_atom": 22}]}, "structure": {"cell": {"a": 12.195, "b": 7.109, "c": 8.734, "beta": 90.5}, "sites": [["Rb", "2a", 0, 0, 0], ["Rb", "4i", 0.3324, 0, 0.3432], ["Na", "2c", 0, 0, 0.5], ["V", "4i", 0.3351, 0, 0.8368], ["Cl", "2b", 0, 0.5, 0], ["Cl", "4e", 0.25, 0.25, 0], ["Cl", "4i", 0.1742, 0, 0.683], ["Cl", "8j", 0.0862, 0.2602, 0.3186]], "relaxed_in": "r²SCAN+U+rVV10 (U = 1 eV on V)", "starting_structure": "a calculated one from the Alexandria database"}, "ground_state": {"method": "r²SCAN+U+rVV10", "program": "dft", "energy_above_hull_meV_per_atom": 27}, "notes_on_the_results": {"notes": ["By their coarse meshes of k-points, the list's energies can be several meV off.", "The crystal's relaxation began in space group P-3m1 with 15 atoms in the primitive cell, and didn't keep that symmetry.", "Spins are parallel out to 4.91 Å, and opposed in all of the V–V pairs at 5.02 Å and in all at 7.06 Å. The pairs that Cl bridges at over 140° are V–Cl–V at 4.91 Å (180°), all parallel; and V–Cl–V at 5.02 Å (180°), all opposed.", "This is the lowest state found from 12 collinear starts. The list's distances and energies, per V, are from rougher runs with fewer k-points, on the structure relaxed from parallel spins. With the two compared states relaxed and with the full k-points, this state lies 9.1 meV per V below parallel spins. The order that is lowest in the list has no final run to set against this one, so the pattern of the opposed spins is in doubt. The list leaves out further states, from +0.7 up.", "The electrons with a U may settle in several states, and this is the lowest that a search found in this cell. The orbitals with a U have less symmetry than the starting structure, and the atoms were free to follow."]}}